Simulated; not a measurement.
{"step": "CH3OH* → CH3O* + H*", "covered_by": "tmm*, 3 in the cell, or 2.2 a nm²", "abbreviations": {"tmm": "trimethylenemethane, C4H6"}, "face": "Ru(10-15)", "about": "Part of a network of reactions for the thermal atomic layer deposition of Ru on itself. The slab was cut from the crystal at rev-vdW-DF2's lattice (a = 2.711, c = 4.276 Å), and is 7.2 Å thick, with its lowest 50% of atoms held. It has narrow (0001) terraces, between steps of both close-packed sorts. In rev-vdW-DF2's tests of this slab with Cl, CO and an adatom, a finer k-mesh than the energies' moved an energy of adsorption by up to 0.01 eV (0.6%), a wider cell (where the site was the same) by 0.01 eV (0.6%), and more held layers by 0.13 eV (7.0%), where the percentages are of those energies' mean size.", "method": "Plane-wave PAW DFT in our DFT code. rev-vdW-DF2 made the structures and vibrations, from starts that learned potentials proposed, and r²SCAN+rVV10, optB88-vdW and RPBE are single points on those structures. optB88-vdW is close kin to rev-vdW-DF2, so their agreement shows little. RPBE has no dispersion, so it binds large fragments too weakly, to the slab and to each other. A star marks what is adsorbed. Energies are electronic, with no zero-point energy unless they say so. PET-MAD ran with D3 dispersion. The slab is Ru80, with its lowest 40 atoms held, in a cell of 1.35 nm² by 25 Å, with a dipole correction. Its k-mesh is 2×2 shifted for structures and 3×3 for energies, which are extrapolated from a Gaussian smearing of 0.2 eV. Each energy had a search for lower electronic states. rev-vdW-DF2's also tested for a magnet, and the other methods have spin only where it found one. In a bond or a structure the slab's atoms are marked (s) and the layer's (l), and z is from the slab's highest atom under the layer alone. Atoms count as bonded within 1.22 times the sum of their covalent radii plus 0.1 Å, and hollows of different stacking aren't told apart. Wavenumbers are with the slab held still, so by the reduced mass the stretch of a bond to one of its atoms is too low, by up to about half where that atom is much the lighter. The layer is held still too, so the stretch of a heavy atom's bond to one of its light atoms can be several times too low. The layer's copies are spectators, and whatever the equation names is added to them. Every structure has that same count, which stay whole on the slab but are arranged anew, and its energy is taken against the layer alone, as its own search arranged it, which needn't be the lowest way. What is added can squeeze the spectators into the rest of a small cell, which can cost more than on a wide face at this coverage. Only a metal atom that is added, bare or in a complex, may bond to spectators, and not if one of its ligands is their like. Any other bond to one counts as another species, and so as another step. Whether such a layer would form, or last at a process's temperature, isn't tested here. Each reactant and product is at its lowest found, in a cell of its own with the whole layer.", "the_layer_alone_in_rev-vdW-DF2": {"copies_by_their_bonds": {"C to 1 Ru (×4)": 2, "C to 1 Ru (×3)": 1}}, "search": "The learned potential PET-MAD began 18 scans and 40 guesses with the bonds half made, tried tops in 64 further arrangements of the spectators, and refined the lowest. Another search began from a low pose of CH3OH* that DFT had relaxed. DFT tried only the lowest few paths, and a lower one may exist. Moves between sites, of the spectators too, are taken to be faster than the step.", "known_errors": ["Against 15 barriers of small molecules on Ru, Rh, Ir and NiAl, derived from measurements (three are those of functionals that match molecular beams, one of them RPBE), the mean absolute error was 0.41 eV (46% of the mean size) in rev-vdW-DF2, 0.50 (55%) in r²SCAN+rVV10, 0.35 (39%) in optB88-vdW and 0.16 (18%) in RPBE. On average rev-vdW-DF2 put the 7 from the gas 0.56 eV (77%) too low, the 5 splittings on the surface 0.29 eV (31%) too low and the 3 recombinations 0.28 eV (22%) too high. In rev-vdW-DF2, 29 differences between them of over 0.2 eV (0.87 on average) were 58% off, and 86% had the right sign. So rev-vdW-DF2 missed our pass mark (0.2 eV and 25%, with differences under 50% off and 85% right in sign). RPBE met it. Trends between faces are barely tested. No measured case had a halogen, a precursor or a large ligand, or was on Mo or a silicide.", "That check is of clean faces. Among spectators only two values were checked, water's binding among O on Ru and CO's barrier to burning among O on Rh (with 0.44 of a layer, against the measured 0.5), and the mean absolute error was 0.18 eV (20% of the mean size) in rev-vdW-DF2, 0.33 (37%) in r²SCAN+rVV10, 0.18 (21%) in optB88-vdW and 0.27 (30%) in RPBE. These are too few for a pass.", "A lower arrangement may exist. A fragment that is no step's reactant has seldom had such a start.", "Of 161 random states and tops on covered faces, a search twice as long from another seed found one lower by over 0.1 eV for 29 (18%), by 1.12 eV at most, and only a higher one for 25. It found one for 1 of the 2 that had none.", "In 14 random cases with no spin in the narrower cells, VASP's r²SCAN+rVV10 gave the saddles' heights over their two ends within 0.008 eV of this program's on average (1.0% of their mean size), and 0.04 eV at worst."], "outcome": "The top is a saddle that was converged on DFT's forces, with a negative curvature along its mode. DFT relaxations from its two sides gave the structures before and after it. Those could stop at 0.05 eV/Å, so either may be a shelf and no true minimum.", "top_above_the_reactants_eV": {"covered": {"r²SCAN+rVV10": 0.56, "RPBE": 0.32}, "clean": {"rev-vdW-DF2": 0.4, "r²SCAN+rVV10": 0.45, "optB88-vdW": 0.46, "RPBE": 0.58}}, "top_above_the_free_molecule_eV": {"covered": {"r²SCAN+rVV10": -0.38, "optB88-vdW": -0.38, "RPBE": 0.22, "signs": "differ, but only by RPBE's"}, "clean": {"rev-vdW-DF2": -0.62, "r²SCAN+rVV10": -0.74, "optB88-vdW": -0.58, "RPBE": 0.17}}, "top_above_the_products_eV": {"covered": {"r²SCAN+rVV10": 1.54, "RPBE": 1.1}, "clean": {"rev-vdW-DF2": 1.23, "r²SCAN+rVV10": 1.34, "optB88-vdW": 1.29, "RPBE": 1.33}}, "reaction_energy_eV": {"covered": {"rev-vdW-DF2": -0.89, "r²SCAN+rVV10": -0.98, "optB88-vdW": -0.89, "RPBE": -0.78, "range": "0.20 eV, 23% of their mean size (0.09 eV without RPBE)", "signs": "agree"}, "clean": {"rev-vdW-DF2": -0.82, "r²SCAN+rVV10": -0.89, "optB88-vdW": -0.83, "RPBE": -0.75}}, "rise_of_the_top_from_the_clean_face_eV": {"r²SCAN+rVV10": 0.36, "optB88-vdW": 0.2, "RPBE": 0.06, "signs": "agree"}, "rates": {"about": "By transition-state theory, at kT/h over the highest in free energy of the top and the two sides, with no tunnelling, diffusion or count of equivalent paths. Where two fragments meet, a constant is per site, and is to be multiplied by both coverages. The adsorbate's atoms vibrate harmonically on a rigid slab, with imaginary modes and those under 50 cm⁻¹ raised to that, which understates the entropy of what is loosely bound. They leave out the layer's own vibrations and the entropy of its arrangements.", "°C": [200, 300, 400], "forward": {"rev-vdW-DF2_zero_point_change_to_the_top_eV": -0.2, "rev-vdW-DF2_prefactor_over_the_top_at_300_°C_per_s": "3.3e+12", "log10_rate_constant_per_s": {"rev-vdW-DF2": [9.6, 10.2, 10.6], "r²SCAN+rVV10": [8.7, 9.4, 9.9], "optB88-vdW": [9.6, 10.1, 10.6], "RPBE": [11.1, 11.4, 11.7], "range": [2.4, 2.0, 1.8], "range_without_RPBE": [0.9, 0.8, 0.7]}}, "backward": {"rev-vdW-DF2_zero_point_change_to_the_top_eV": -0.08, "rev-vdW-DF2_prefactor_over_the_top_at_300_°C_per_s": "1.3e+13", "log10_rate_constant_per_s": {"rev-vdW-DF2": [-0.6, 1.9, 3.6], "r²SCAN+rVV10": [-2.4, 0.3, 2.3], "optB88-vdW": [-0.6, 1.9, 3.6], "RPBE": [2.2, 4.2, 5.6], "range": [4.6, 3.9, 3.3], "range_without_RPBE": [1.8, 1.6, 1.3]}}, "from_the_gas": {"about": "Of an ideal gas that is trapped at every collision, and then either leaves or takes this step, on 15 sites a nm². It assumes a free way to where the path begins, which may be a ready hole in the layer, so the real chance may be orders of magnitude lower.", "collisions_per_site_and_s_at_10_Pa": [14000.0, 13000.0, 12000.0], "log10_chance_per_collision_if_the_way_in_is_free": {"rev-vdW-DF2": [0.0, -0.1, -0.2], "r²SCAN+rVV10": [0.0, 0.0, -0.1], "optB88-vdW": [0.0, 0.0, -0.1], "RPBE": [-4.3, -4.1, -3.9], "range": [4.3, 4.1, 3.8], "range_without_RPBE": [0.0, 0.1, 0.1]}}}, "in_rev-vdW-DF2": {"apart": {"CH3OH*": "O to 1 Ru", "CH3O*": "O to 2 Ru", "H*": "H to 2 Ru"}, "along_the_path": {"before": {"eV_against_the_top_on_the_structures_mesh": -0.27, "parting_O5–H6_Å": 1.01, "bonded": "O to 2 Ru"}, "top": {"eV_against_the_top_on_the_structures_mesh": 0.0, "parting_O5–H6_Å": 1.32, "bonded": "O to 2 Ru"}, "after": {"eV_against_the_top_on_the_structures_mesh": -1.15, "parting_O5–H6_Å": 3.05, "bonded": "O to 2 Ru; H to 3 Ru"}}, "at_the_top": {"bonds_to_the_slab_Å": {"O5–Ru(s)": [2.22, 2.25]}, "own_bonds_Å": {"C1–H2": 1.1, "C1–H3": 1.1, "C1–H4": 1.1, "C1–O5": 1.44}, "bader_charge_e": -0.31, "bader_charges_e": {"C1": 0.46, "H2": 0.02, "H3": 0.02, "H4": 0.02, "O5": -1.03, "H6": 0.2}, "work_function_eV": {"the_layer_alone": 4.23, "with_it": 4.04}, "wavenumbers_cm-1": "1274i 83 103 133 213 251 284 477 902 953 1117 1128 1395 1426 1438 2914 2985 3006", "to_the_nearest_spectators_Å": ["H3–H(l) 2.22", "H4–H(l) 2.58", "H4–H(l) 2.88"], "structure_Å": "C1 0.00 0.00 2.43; H2 0.81 0.48 2.99; H3 -0.19 -1.00 2.85; H4 -0.92 0.61 2.50; O5 0.38 -0.11 1.04; H6 -0.60 -0.12 0.16; Ru(s) 1.58 1.32 -0.15; Ru(s) 1.86 -1.32 -0.13; H(l) -1.24 -2.46 1.54; H(l) -0.16 3.02 1.97; H(l) -3.06 2.40 1.78"}}, "doubts": ["The barrier to getting through the layer from the gas has no estimate here, and may be what limits this step."], "run_times": ["a search for a fragment's layers with the learned potential PET-MAD (160 atoms): 4,257 s on 16 vCPUs (AMD EPYC).", "anneals by molecular dynamics, and relaxations with a learned potential, and not DFT (110 atoms): 30 s on one shared H100.", "relaxations with a learned potential, and not DFT (110 atoms): 2 s on one shared H100.", "rev-vdW-DF2 relaxation of a slab in our DFT code, 5 runs (110 atoms): 142 to 813 s each on 16 vCPUs (AMD EPYC, Intel Xeon).", "rev-vdW-DF2 single point on a slab in our DFT code, with a search for lower electronic states, 3 runs (110 to 116 atoms): 81 to 1,525 s each on 16 vCPUs (AMD EPYC, Intel Xeon).", "a search for a fragment's poses with the learned potential PET-MAD (86 atoms): 232 s on 16 vCPUs (AMD EPYC).", "a search for a step's saddles with the learned potential PET-MAD, 3 runs (86 to 116 atoms): 542 to 1,454 s each on 16 vCPUs (AMD EPYC, Intel Xeon).", "a search for a fragment's poses among spectators with the learned potential PET-MAD (116 atoms): 492 s on 16 vCPUs (Intel Xeon).", "rev-vdW-DF2 search for a saddle and its ends in our DFT code, with the learned potential PET-MAD choosing the steps, 2 runs (116 atoms): 1,581 to 1,715 s each on 16 vCPUs (Intel Xeon).", "r²SCAN+rVV10 single point on a slab in our DFT code, with a search for lower electronic states, 2 runs (110 to 116 atoms): 256 to 295 s each on 16 vCPUs (AMD EPYC).", "optB88-vdW single point on a slab in our DFT code, with a search for lower electronic states, 2 runs (110 to 116 atoms): 73 to 299 s each on 16 vCPUs (AMD EPYC, Intel Xeon).", "RPBE single point on a slab in our DFT code, with a search for lower electronic states, 2 runs (110 to 116 atoms): 45 to 165 s each on 16 vCPUs (AMD EPYC, Intel Xeon).", "rev-vdW-DF2 force constants of an adsorbate by finite differences in our DFT code (116 atoms): 809 s on 16 vCPUs (AMD EPYC)."]}